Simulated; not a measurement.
{"material": "amorphous Fe₇₅Ta₁₆W₉", "nominal_atomic_percent": {"Fe": 75.0, "Ta": 16.0, "W": 9.0}, "how_its_cells_were_made": "The learned potential PET-OMat-S 1.0 cooled 4 melts of about 100 atoms (starting temperature 1800 to 2000 K) at 14 to 43 K/ps, with its pressure corrected to DFT's, to 45% of their starting temperature, and then to 300 K in a few ps. VASP, in r²SCAN at one k-point, with collinear spin from a ferromagnetic start, then relaxed each glass's atoms and volume at 0 K. So fast a quench leaves more disorder than a real glass has, and the composition may really crystallise or unmix.", "cell": "Number 3 of 4. One cell's values scatter about the glass's.", "atoms_in_the_cell": {"Fe": 75, "Ta": 16, "W": 9}, "structure": {"method": "A learned potential's quench, relaxed in r²SCAN by VASP.", "cubic_cell_side_angstrom": 10.981, "positions_angstrom": {"Fe": [[8.66, 9.55, 9.68], [2.03, 4.29, 1.6], [3.39, 5.71, 0.08], [0.07, 2.7, 0.78], [3.89, 5.58, 2.39], [8.86, 5.75, 3.71], [7.53, 6.39, 7.36], [9.13, 1.41, 2.4], [5.02, 2.94, 5.47], [8.39, 10.53, 7.25], [3.78, 0.82, 9.5], [9.61, 3.49, 4.2], [9.98, 0.32, 10.95], [4.13, 0.85, 6.85], [10.58, 5.13, 1.76], [7.47, 0.11, 0.41], [1.24, 6.0, 6.22], [2.54, 4.63, 4.28], [2.32, 10.45, 7.95], [0.61, 6.85, 8.34], [4.72, 7.23, 9.3], [1.32, 0.71, 10.23], [2.05, 7.5, 10.32], [9.67, 5.38, 8.59], [3.92, 8.09, 0.88], [2.78, 8.01, 7.89], [10.63, 0.13, 7.92], [0.97, 8.76, 6.57], [4.65, 2.77, 8.29], [0.69, 3.56, 5.57], [8.24, 6.11, 1.33], [4.81, 7.35, 3.64], [9.3, 4.56, 10.75], [2.63, 2.04, 5.08], [6.98, 8.65, 8.13], [6.24, 9.16, 4.3], [2.44, 1.79, 1.17], [8.48, 2.36, 0.14], [6.66, 1.76, 6.87], [3.49, 9.27, 2.97], [5.8, 9.18, 1.94], [2.14, 10.04, 1.04], [1.58, 10.97, 5.77], [3.47, 6.42, 6.1], [4.81, 5.16, 4.72], [8.14, 8.63, 0.93], [5.24, 4.77, 9.72], [6.51, 2.17, 1.7], [0.38, 0.48, 2.01], [0.61, 4.23, 7.88], [7.49, 4.16, 5.76], [7.31, 7.55, 2.91], [10.75, 7.64, 4.76], [6.95, 4.29, 0.3], [0.97, 2.85, 3.12], [1.01, 9.5, 3.65], [8.63, 3.73, 2.08], [3.02, 3.81, 6.64], [2.48, 0.51, 3.25], [5.75, 6.49, 0.85], [4.58, 9.56, 8.07], [3.27, 9.52, 10.01], [9.96, 7.47, 2.47], [7.16, 10.92, 2.74], [5.96, 2.13, 10.26], [0.38, 5.42, 3.91], [10.14, 9.95, 5.65], [2.3, 7.38, 4.35], [7.99, 0.19, 5.0], [10.86, 9.23, 1.02], [10.51, 2.61, 9.38], [4.62, 3.68, 0.78], [6.9, 6.29, 4.97], [6.16, 10.28, 6.4], [6.16, 0.17, 8.75]], "Ta": [[5.48, 4.97, 7.2], [9.41, 2.41, 6.76], [2.89, 5.54, 8.51], [5.44, 7.77, 6.39], [7.71, 3.8, 8.68], [6.0, 9.1, 10.44], [4.57, 0.35, 1.18], [4.07, 2.85, 3.05], [1.54, 1.87, 7.62], [9.68, 5.47, 6.13], [2.57, 3.17, 10.0], [1.56, 7.1, 1.84], [10.77, 1.1, 4.52], [5.09, 0.47, 4.3], [0.6, 9.3, 9.39], [10.1, 7.16, 10.67]], "W": [[9.34, 9.82, 3.09], [3.46, 9.48, 5.52], [6.37, 4.77, 2.82], [7.49, 6.59, 9.81], [0.8, 5.08, 10.39], [8.3, 8.31, 5.45], [8.39, 1.14, 9.05], [7.19, 2.43, 4.1], [9.47, 8.0, 7.82]]}}, "density": {"method": "The volume that VASP's r²SCAN gave after the learned potential's quench.", "known_error": "Against 31 measured amorphous metals it was 3% high on average, and its root-mean-square error in a change was 9%.", "g_per_cm3": 11.0}}